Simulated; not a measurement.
{"formula": "MnSi", "space_group": "P2_13", "property": "formation and cohesive energy", "units": {"formation energy": "eV per atom", "cohesive energy": "eV per atom"}, "notes": ["The measured volume is a single paper's, mostly at room temperature, and other papers' can differ from it by 1 or 2%.", "These energies are for 0 K, without zero-point motion, and without spin–orbit coupling unless their method names it.", "The starting structure is a measured one from the Crystallography Open Database, with 8 atoms in the primitive cell.", "Each ground state has the lowest of a few collinear magnetic orders, which needn't be the real crystal's.", "A method without structure_from relaxed the crystal itself. Its time sums all of its runs on this crystal, with any search of magnetic orders. A method with structure_from starts from that ground state, whose runs its time leaves out, and so does one with relaxed_again_from, which then relaxes the crystal by its own method. Runs on elements and free atoms, which many crystals share, are mostly left out too. Machines differ, so like runs' times can differ severalfold. K-points are counted before symmetry."], "calculated": {"learned potentials": [{"method": "MACE-MPA-0 (a learned potential that was trained on PBE), at its own relaxed structure and not DFT's", "program": "UPET 0.3.1; MACE 0.3.16; ASE 3.30", "values": {"formation energy": -0.47}, "vCPU_hours": 0.54, "longest_run": "The learned potentials MACE-MPA-0, PET-MAD, PET-OMat and PET-OMATPES, relaxation in each (82 atoms): 81 s on 4 vCPUs (Intel Xeon)", "time_is_shared_with": ["PET-OMATPES", "PET-OMat"]}, {"method": "PET-OMat (a learned potential that was trained on PBE), at its own relaxed structure and not DFT's", "program": "UPET 0.3.1; MACE 0.3.16; ASE 3.30", "values": {"formation energy": -0.45}, "vCPU_hours": 0.54, "longest_run": "The learned potentials MACE-MPA-0, PET-MAD, PET-OMat and PET-OMATPES, relaxation in each (82 atoms): 81 s on 4 vCPUs (Intel Xeon)", "time_is_shared_with": ["PET-OMATPES", "MACE-MPA-0"]}, {"method": "PET-OMATPES (a learned potential that was trained on r²SCAN), at its own relaxed structure and not DFT's", "program": "UPET 0.3.1; MACE 0.3.16; ASE 3.30", "notes": ["In our tests against r²SCAN, PET-OMATPES's formation energies were typically 0.05 eV too low for each Mn (with a scatter of 0.07)."], "values": {"formation energy": -0.386}, "vCPU_hours": 0.54, "longest_run": "The learned potentials MACE-MPA-0, PET-MAD, PET-OMat and PET-OMATPES, relaxation in each (82 atoms): 81 s on 4 vCPUs (Intel Xeon)", "time_is_shared_with": ["PET-OMat", "MACE-MPA-0"]}], "the local density approximation": [{"method": "LDA", "program": "our DFT code", "notes": ["Its PAW files were made for PBE, and in tests two programs' LDA formation energies typically differed by 0.01 eV per atom, and by 0.02 in oxides."], "values": {"formation energy": -0.515}, "volume_above_measured_percent": -8.2, "magnetic_order": "ferromagnetic", "vCPU_hours": 2.9, "longest_run": "Our DFT code, LDA single point (16 atoms, 216 k-points, spin-polarised, light settings): 91 s on 16 vCPUs (AMD EPYC)"}], "GGAs": [{"method": "AM05", "program": "VASP 6.6.1", "values": {"formation energy": -0.614}, "volume_above_measured_percent": -6.1, "magnetic_order": "ferromagnetic", "notes_on_the_results": {"notes": ["Its formation energy is from fcc Mn (space group Fm-3m, not its usual form) and Si (space group Fd-3m)."]}}, {"method": "BLYP", "program": "our DFT code", "values": {"formation energy": -0.169}, "volume_above_measured_percent": 2.1, "magnetic_order": "ferromagnetic", "vCPU_hours": 3.1, "longest_run": "Our DFT code, BLYP single point (16 atoms, 216 k-points, spin-polarised, light settings): 2.0 min on 16 vCPUs (AMD EPYC)"}, {"method": "PBE", "program": "VASP 6.6.1", "values": {"formation energy": -0.45}, "volume_above_measured_percent": -2.4, "magnetic_order": "ferromagnetic"}, {"method": "PBE", "program": "our DFT code", "values": {"formation energy": -0.451}, "volume_above_measured_percent": -2.5, "magnetic_order": "ferromagnetic", "vCPU_hours": 4.6, "longest_run": "Our DFT code, PBE single point (16 atoms, 216 k-points, spin-polarised, light settings): 4.4 min on 16 vCPUs (Intel Xeon)"}, {"method": "PBEsol", "program": "our DFT code", "values": {"formation energy": -0.527}, "volume_above_measured_percent": -5.5, "magnetic_order": "ferromagnetic", "vCPU_hours": 2.6, "longest_run": "Our DFT code, PBEsol single point (16 atoms, 216 k-points, spin-polarised, light settings): 3.9 min on 16 vCPUs (Intel Xeon)"}, {"method": "PBEsol", "program": "VASP 6.6.1", "values": {"formation energy": -0.526}, "volume_above_measured_percent": -5.3, "magnetic_order": "ferromagnetic"}, {"method": "revPBE", "program": "our DFT code", "values": {"formation energy": -0.432}, "volume_above_measured_percent": -1.2, "magnetic_order": "ferromagnetic", "vCPU_hours": 3.7, "longest_run": "Our DFT code, revPBE single point (16 atoms, 216 k-points, spin-polarised, light settings): 3.0 min on 16 vCPUs (AMD EPYC)"}, {"method": "RPBE", "program": "our DFT code", "values": {"formation energy": -0.424}, "volume_above_measured_percent": -0.7, "magnetic_order": "ferromagnetic", "vCPU_hours": 2.5, "longest_run": "Our DFT code, RPBE single point (8 atoms, 432 k-points, spin-polarised, light settings): 55 s on 4 vCPUs (Intel Xeon)"}], "GGAs with dispersion forces": [{"method": "BEEF-vdW", "program": "VASP 6.6.1", "values": {"formation energy": -0.446}, "volume_above_measured_percent": -2.4, "magnetic_order": "ferromagnetic"}, {"method": "optB86b-vdW", "program": "VASP 6.6.1", "values": {"formation energy": -0.461}, "volume_above_measured_percent": -3.5, "magnetic_order": "ferromagnetic"}, {"method": "optB88-vdW", "program": "VASP 6.6.1", "values": {"formation energy": -0.355}, "volume_above_measured_percent": -1.8, "magnetic_order": "ferromagnetic"}, {"method": "PBE+D3", "program": "our DFT code", "values": {"formation energy": -0.59}, "volume_above_measured_percent": -5.4, "magnetic_order": "ferromagnetic", "vCPU_hours": 3.3, "longest_run": "Our DFT code, PBE+D3 relaxation (16 atoms, 216 k-points, spin-polarised, 5 steps): 1.9 min on 16 vCPUs (Intel Xeon)"}, {"method": "rev-vdW-DF2", "program": "VASP 6.6.1", "values": {"formation energy": -0.459}, "volume_above_measured_percent": -3.4, "magnetic_order": "ferromagnetic"}, {"method": "revPBE+D3", "program": "our DFT code", "values": {"formation energy": -0.669}, "volume_above_measured_percent": -6.9, "magnetic_order": "ferromagnetic", "vCPU_hours": 3.3, "longest_run": "Our DFT code, revPBE+D3 relaxation (16 atoms, 216 k-points, spin-polarised, 5 steps): 2.0 min on 16 vCPUs (Intel Xeon)"}, {"method": "rVV10", "program": "VASP 6.6.1", "values": {"formation energy": -0.372}, "volume_above_measured_percent": -1.5, "magnetic_order": "ferromagnetic"}, {"method": "vdW-DF-cx", "program": "VASP 6.6.1", "values": {"formation energy": -0.512}, "volume_above_measured_percent": -4.4, "magnetic_order": "ferromagnetic", "notes_on_the_results": {"notes": ["Its formation energy is from antiferromagnetic fcc Mn (space group Fm-3m, not its usual form) and Si (space group Fd-3m)."]}}, {"method": "vdW-DF2", "program": "VASP 6.6.1", "values": {"formation energy": -0.124}, "volume_above_measured_percent": 3.2, "magnetic_order": "ferromagnetic"}, {"method": "vdW-DF3-opt2", "program": "VASP 6.6.1", "values": {"formation energy": -0.468}, "volume_above_measured_percent": -3.7, "magnetic_order": "ferromagnetic", "notes_on_the_results": {"notes": ["Its formation energy is from antiferromagnetic fcc Mn (space group Fm-3m, not its usual form) and Si (space group Fd-3m)."]}}, {"method": "BEEF-vdW, with its ensemble's spread", "program": "VASP 6.6.1", "relaxed_again_from": "r²SCAN", "magnetic_order_of_its_ground_state": "ferromagnetic", "uncertainty_of_the_calculation": {"formation energy": 0.22}, "values": {"formation energy": -0.446}}], "meta-GGAs": [{"method": "LAK", "program": "VASP 6.6.1", "values": {"formation energy": -0.105}, "volume_above_measured_percent": 3.6, "magnetic_order": "ferromagnetic"}, {"method": "MS2", "program": "VASP 6.6.1", "notes": ["In our tests on magnetic metals, MS2's runs in VASP on one structure settled in states up to 0.17 eV per atom apart."], "values": {"formation energy": -0.369}, "volume_above_measured_percent": -4.1, "magnetic_order": "ferromagnetic", "notes_on_the_results": {"notes": ["Its formation energy is from antiferromagnetic distorted δ-Mn (space group I4/mmm, not its usual form) and Si (space group Fd-3m)."]}}, {"method": "OFR2", "program": "VASP 6.6.1", "notes": ["In our tests this functional took one or more elements, which it isn't run on, to energies that seem too low by over 0.1 eV per atom. A compound could do the same."], "values": {"formation energy": -0.436}, "volume_above_measured_percent": -4.8, "magnetic_order": "ferromagnetic"}, {"method": "revTPSS", "program": "VASP 6.6.1", "notes": ["In our tests this functional took one or more elements, which it isn't run on, to energies that seem too low by over 0.1 eV per atom. A compound could do the same."], "values": {"formation energy": -0.597}, "volume_above_measured_percent": -5.2, "magnetic_order": "ferromagnetic"}, {"method": "r²SCAN", "program": "our DFT code", "values": {"formation energy": -0.332, "cohesive energy": 4.28}, "volume_above_measured_percent": 0.0, "magnetic_order": "ferromagnetic", "vCPU_hours": 5.0, "longest_run": "Our DFT code, r²SCAN relaxation (16 atoms, 200 k-points, spin-polarised, 5 steps): 3.9 min on 16 vCPUs (Intel Xeon)", "notes_on_the_results": {"notes": ["Its formation energy is from antiferromagnetic δ-Mn (space group Im-3m, lower in r²SCAN than its usual form) and Si (space group Fd-3m)."]}}, {"method": "r²SCAN", "program": "VASP 6.6.1", "values": {"formation energy": -0.323, "cohesive energy": 4.27}, "volume_above_measured_percent": 0.1, "magnetic_order": "ferromagnetic", "notes_on_the_results": {"notes": ["Its formation energy is from antiferromagnetic δ-Mn (space group Im-3m, lower in r²SCAN than its usual form) and Si (space group Fd-3m)."]}}, {"method": "r²SCAN+D3", "program": "our DFT code", "values": {"formation energy": -0.397}, "volume_above_measured_percent": -1.4, "magnetic_order": "ferromagnetic", "vCPU_hours": 4.8, "longest_run": "Our DFT code, r²SCAN+D3 relaxation (16 atoms, 196 k-points, spin-polarised, 8 steps): 2.7 min on 16 vCPUs (AMD EPYC)"}, {"method": "r²SCAN+D4", "program": "our DFT code", "values": {"formation energy": -0.38}, "volume_above_measured_percent": -1.0, "magnetic_order": "ferromagnetic", "vCPU_hours": 6.1, "longest_run": "Our DFT code, r²SCAN+D4 relaxation (16 atoms, 196 k-points, spin-polarised, 10 steps): 7.2 min on 16 vCPUs (AMD EPYC)"}, {"method": "r²SCAN+rVV10", "program": "our DFT code", "values": {"formation energy": -0.368, "cohesive energy": 4.51}, "volume_above_measured_percent": -0.6, "magnetic_order": "ferromagnetic", "vCPU_hours": 4.0, "longest_run": "Our DFT code, r²SCAN+rVV10 relaxation (16 atoms, 200 k-points, spin-polarised, 6 steps): 3.0 min on 16 vCPUs (AMD EPYC)", "notes_on_the_results": {"notes": ["Its formation energy is from antiferromagnetic δ-Mn (space group Im-3m, lower in r²SCAN+rVV10 than its usual form) and Si (space group Fd-3m)."]}}, {"method": "SCAN", "program": "VASP 6.6.1", "values": {"formation energy": -0.335}, "volume_above_measured_percent": -0.7, "magnetic_order": "ferromagnetic"}], "hybrid functionals": [{"method": "B3LYP", "program": "our DFT code", "values": {"formation energy": 0.116}, "volume_above_measured_percent": 12.9, "magnetic_order": "antiferromagnetic, undecided", "vCPU_hours": 43, "longest_run": "Our DFT code, B3LYP relaxation (16 atoms, 64 k-points, spin-polarised, 7 steps): 1.8 h on 16 vCPUs (AMD EPYC)"}, {"method": "HSE06", "program": "our DFT code", "values": {"formation energy": 0.0}, "volume_above_measured_percent": 12.8, "magnetic_order": "antiferromagnetic", "vCPU_hours": 16, "longest_run": "Our DFT code, HSE06 relaxation (16 atoms, 64 k-points, spin-polarised, 8 steps): 29 min on 16 vCPUs (AMD EPYC)"}, {"method": "HSEsol", "program": "our DFT code", "values": {"formation energy": -0.107}, "volume_above_measured_percent": 6.3, "magnetic_order": "antiferromagnetic, undecided", "vCPU_hours": 15, "longest_run": "Our DFT code, HSEsol relaxation (16 atoms, 64 k-points, spin-polarised, 6 steps): 16 min on 16 vCPUs (AMD EPYC)"}, {"method": "PBE0", "program": "our DFT code", "values": {"formation energy": -0.006}, "volume_above_measured_percent": 11.2, "magnetic_order": "ferrimagnetic", "vCPU_hours": 31, "longest_run": "Our DFT code, PBE0 relaxation (16 atoms, 64 k-points, spin-polarised, 11 steps): 51 min on 16 vCPUs (AMD EPYC)"}, {"method": "r²SCAN0", "program": "our DFT code", "values": {"formation energy": 0.105}, "volume_above_measured_percent": 17.3, "magnetic_order": "ferrimagnetic", "vCPU_hours": 29, "longest_run": "Our DFT code, r²SCAN0 relaxation (16 atoms, 64 k-points, spin-polarised, 10 steps): 41 min on 16 vCPUs (AMD EPYC)"}, {"method": "r²SCANh", "program": "our DFT code", "values": {"formation energy": -0.115}, "volume_above_measured_percent": 2.1, "magnetic_order": "ferromagnetic, undecided", "vCPU_hours": 17, "longest_run": "Our DFT code, r²SCANh relaxation (16 atoms, 64 k-points, spin-polarised, 5 steps): 26 min on 16 vCPUs (AMD EPYC)"}], "the RPA": []}, "without_a_value": [{"methods": ["r²SCAN in ABINIT"], "why": "It gave no result. The electrons did not reach self-consistency."}, {"methods": ["PBE+U in our DFT code"], "why": "Our set-up doesn't run it: PBE+U's Hubbard U and elements' energies were fitted to oxides, and don't hold in an alloy."}, {"methods": ["r²SCAN-L in VASP"], "why": "Our set-up doesn't run it."}, {"methods": ["AFQMC on cohesion, on r²SCAN in our DFT code"], "why": "Our set-up doesn't run it: As it's set up here, AFQMC walks closed shells at one k-point, so it takes only an insulator without moments, and this crystal isn't one."}, {"methods": ["diffusion Monte Carlo on cohesion, on r²SCAN in our DFT code"], "why": "Our set-up doesn't run it: As it's set up here, diffusion Monte Carlo takes only an insulator without moments, and this crystal isn't one."}], "notes_on_the_results": {"notes_on_several_methods": [{"methods": ["BLYP", "PBE", "PBEsol", "revPBE", "RPBE", "BEEF-vdW"], "note": "Its formation energy is from α-Mn (space group I-43m, taken as ferrimagnetic, unlike the real metal) and Si (space group Fd-3m)."}, {"methods": ["optB86b-vdW", "optB88-vdW", "PBE+D3", "rev-vdW-DF2", "revPBE+D3", "rVV10", "vdW-DF2", "OFR2", "revTPSS"], "note": "Its formation energy is from antiferromagnetic γ-Mn (space group I4/mmm, not its usual form) and Si (space group Fd-3m)."}, {"methods": ["LAK", "r²SCAN+D3", "r²SCAN+D4", "SCAN", "B3LYP", "HSE06", "HSEsol", "PBE0", "r²SCAN0", "r²SCANh"], "note": "Its formation energy is from antiferromagnetic δ-Mn (space group Im-3m, not its usual form) and Si (space group Fd-3m)."}]}}